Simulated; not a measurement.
{"formula": "Ca2AgBiS4", "space_group": "Fmm2", "property": "point defect", "of": {"defect": "Ag vacancy"}, "method": {"name": "r²SCAN supercell at one k-point, searched from several starting structures in PBEsol, corrected for its size, and set against HSE06's band edges", "program": "VASP 6.6.1, with our DFT code for the band edges and the permittivity, and pydefect 0.10.1 for the correction"}, "notes": ["Charges from +1 to −1 were calculated, in a supercell of 48 atoms whose images lie 10.6 Å apart. There, at one mean-value k-point, away from Γ, VASP relaxed four defect structures with PBEsol, and then, with r²SCAN, the best at each charge that the defect held. A relaxation stops, often at its first step in the second functional, once it is predicted to gain under 4 meV more in the first or 8 meV in the second, and that gain is counted. One that runs out of steps may have up to 50 meV left. The size correction (after Kumagai and Oba) uses a static permittivity of 26 to 71 by axis.", "The band edges are HSE06's, by our DFT code, 1.3 eV apart. Aligned by the mean electrostatic potential, HSE06's valence-band top lies 0.35 eV below r²SCAN's, and its conduction-band bottom 0.05 eV above r²SCAN's, whose gap is 0.91 eV with the supercell's settings. These values leave out spin–orbit coupling, which narrows the ground state's gap by 0.68 eV. Unless it is said below, a deep level stays put while those edges move, so its depth changes by that edge's shift.", "The remaining notes are on the crystal's structure and ground state.", "The ground state's two gaps alone don't show whether spin–orbit coupling has inverted the bands.", "r²SCAN puts Cu's and Ag's filled d levels too high, so such a compound's gap is typically 0.6 to 1.1 eV too narrow, and can close.", "With spin–orbit coupling a gap in r²SCAN is usually too narrow, unless the bands are inverted, so it needn't be nearer the real one than the gap without."], "caution": "Some of these results are doubtful; see the notes after them.", "structure": {"cell": {"a": 8.003, "b": 11.466, "c": 8.03}, "sites": [["Ag", "4a", 0, 0, 0], ["Ca", "8b", 0.25, 0.25, 0.2178], ["Bi", "4a", 0, 0, 0.4846], ["S", "8c", 0, 0.2459, 0.4687], ["S", "8d", 0.2394, 0, 0.7117]], "relaxed_in": "r²SCAN", "starting_structure": "a calculated one from the Alexandria database"}, "values": {"stable_charges": null, "transition_levels": null, "formation_energy_with_fermi_level_at_valence_band_top_eV": null, "formation_energy_with_fermi_level_in_mid_gap_eV": null}, "ground_state": {"method": "r²SCAN", "program": "our DFT code", "energy_above_hull_meV_per_atom": 13, "magnetic_order": "none"}, "notes_on_the_results": {"notes": ["The defect's levels aren't settled, since at a charge of +1 the whole cell rearranged. Started from the same rearrangement, the perfect supercell gains nothing that matters in PBEsol, so the rearrangement is the defect's own, and reaches too far for this cell.", "These further numbers aren't settled. A state at a charge of +1 isn't counted, since the whole cell rearranged. r²SCAN has only that state, and so no level. The formation energy in mid-gap is then 2.18 eV, under the conditions of growth that favour the defect most."], "on_the_method": {"known_error": "This sort of defect wasn't checked systematically, but donors' levels deeper than 0.1 eV were 0.4 eV from measured ones on average, and anion vacancies' 0.6 eV; formation energies were 0.5 eV off for Schottky and Frenkel pairs, nearly all in halides, and a like calculation of neutral oxygen vacancies was 0.8 eV off."}}, "run_times": {"this_property": ["Our DFT code, r²SCAN single point (8 atoms, 4×4×4 k-mesh): 14 s on 4 vCPUs (AMD EPYC).", "Our DFT code, HSE06 single point with band energies (8 atoms, 75 k-points, bands at 7 k-points): 79 s on 16 vCPUs (AMD EPYC).", "Our DFT code, HSE06 single point (8 atoms, 75 k-points): 37 s on 16 vCPUs (AMD EPYC).", "Our DFT code, r²SCAN single point with band energies (8 atoms, 5×5×5 k-mesh, bands at 4 k-points): 10 s on 4 vCPUs (AMD EPYC).", "Our DFT code, r²SCAN DFPT Γ-point phonons, permittivity and Born charges with their ground state (8 atoms, 128 k-points, 9×9×9 k-mesh for the density and further k-points of its own for the field's response): 2.1 min on 16 vCPUs (AMD EPYC).", "Our DFT code, r²SCAN DFPT Γ-point phonons with their ground state (8 atoms, 432 k-points): 50 s on 16 vCPUs (AMD EPYC).", "pydefect, finite-size charge corrections, 5 runs: 2 s each on 4 vCPUs (AMD EPYC), summing to 10 s.", "Its runs, timed or not, include those on the perfect crystal, and any on an element, but not those behind its hull of competing phases."]}}